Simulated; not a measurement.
{"formula": "SrLa4Se5", "space_group": "C2/m", "property": "plasma frequency and Fermi velocity", "method": {"name": "r²SCAN+rVV10", "program": "The DFT code and BoltzTraP2 26.3.1", "known_error": "In our tests on 28 metals, its plasma frequencies missed the measured ones by 13% in the median and were mostly too high, most of all in the magnets Fe and FeSn, at 1.7 and 2.6 times the measured."}, "notes": ["BoltzTraP2 interpolated the bands from 1528 irreducible k-points. The sums over the Fermi surface are at 300 K, without spin–orbit coupling. The plasma frequency is Drude's, unscreened. All electrons are taken to have one mean free path λ, which isn't calculated. Correlations that make electrons heavier are left out."], "caution": "The crystal's structure or ground state is in some doubt; see the notes after the results.", "structure": {"cell": {"a": 14.327, "b": 4.311, "c": 10.581, "beta": 119.48}, "sites": [["Sr", "2a", 0, 0, 0], ["La", "4i", 0.1973, 0, 0.7923], ["La", "4i", 0.4013, 0, 0.5968], ["Se", "2c", 0, 0, 0.5], ["Se", "4i", 0.1979, 0, 0.3], ["Se", "4i", 0.3971, 0, 0.098]], "relaxed_in": "r²SCAN+rVV10", "starting_structure": "a guess, made by putting other elements into a known structure and scaling its cell"}, "values": {"plasma_frequency_eV": 3.61, "rms_fermi_velocity_1e5_m_per_s": 5.34, "resistivity_times_mean_free_path_1e-16_ohm_m2": 21.0, "lowest_plasma_frequency_eV": 2.89, "highest_plasma_frequency_eV": 4.18, "resistivity_times_mean_free_path_along_best_axis_1e-16_ohm_m2": 17.0, "resistivity_times_mean_free_path_along_worst_axis_1e-16_ohm_m2": 29.5}, "ground_state": {"method": "r²SCAN+rVV10", "program": "dft", "energy_above_hull_meV_per_atom": 22, "magnetic_order": "none"}, "notes_on_the_results": {"notes": ["The plasma frequency is 4.18 eV along b, 3.64 at 4° from a and 2.89 at 4° from the normal to the ab plane, with a root mean square of 3.61. On their own k-mesh, these sums have 0.50 states per eV and atom at the Fermi level.", "The resistivity times λ is 17.0 × 10⁻¹⁶ Ω m² along b, 20.0 at 6° from a and 29.5 at 6° from the normal to the ab plane, with a harmonic mean of 21.0.", "The remaining notes are on the crystal's structure and ground state.", "Another structure of this formula, one from Alexandria in space group I4/mmm, lies 7 meV per atom below the crystal."]}, "run_times": {"this_property": ["r²SCAN+rVV10 single point with band energies, 7 runs (10 atoms, 180 k-points): from 15 s (bands at 320 k-points) to 76 s (bands at 1,528 k-points) on 16 vCPUs, summing to 4.0 min.", "BoltzTraP2, band interpolation and Boltzmann transport, 4 runs (10 atoms, 5 bands): from 3 s (85 irreducible k-points) to 11 s (1,528 irreducible k-points) on 4 vCPUs (Intel Xeon), summing to 22 s.", "Together these used 66 vCPU-minutes."]}}